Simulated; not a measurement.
{"material": "amorphous Ge₂₃In₁₈S₅₉", "family": "infrared chalcogenide glasses", "design": {"base": "S", "second": "Ge", "second_percent": 23, "third": "In", "third_percent": 18, "fourth": null, "fourth_percent": 0}, "nominal_atomic_percent": {"Ge": 23.0, "In": 18.0, "S": 59.0}, "method": "A learned potential (a NEP) cooled 6 melts of about 100 atoms (starting temperature 1200 K) at 0.7 K/ps, under 0.3 GPa, and another, PET-MAD, annealed them. r²SCAN+rVV10 then relaxed each glass's atoms and volume at 0 K. The melts were cooled under a load, which was chosen to bring six trial glasses near their measured densities. So fast a quench leaves more disorder than a real glass has, and the composition may really crystallise or unmix. VASP then calculated the cells in r²SCAN+rVV10 at one k-point, without spin. A cell counts as relaxed if no force is over 0.15 eV/Å. A learned potential proposes how the ions follow a strain or a field, and directions in which it slides are pinned. That can leave one cell's modulus a fifth too high. The moduli are Voigt's averages, an upper bound. Neighbours are counted within 0.4 Å of the sum of their covalent radii but not across four-membered rings, and their means are over the atoms. The mean bond length averages each kind of bond's median. The formation energy is from the elements' crystals and molecules, whose runs had their own cutoff and k-meshes, with no correction. The electrons' responses are plain r²SCAN's. The spectrum is of independent electrons on a finer mesh, with the empty bands raised by HSE06's shift. Tauc's line is fitted where α is 100,000 to 400,000 per cm. The index is at 1550 nm, from that spectrum alone. The index leaves out the defects' absorption, below the Tauc gap or under 0.25 eV in r²SCAN. A nearly gapless cell's index can be a fifth from the others'.", "check_against_measurements": {"summary": "Against measurements on chalcogenide films and glasses, this method's mean error, and its root-mean-square error in a change, were: density 3% low and 4% (32 cases, and 1 with no value); Young's modulus 14% low and 20% (32 cases); index 7% high and 11% (18 cases); dielectric constant κ 4% high and 24% (8 cases, and 2 with no value); Tauc gap 22% low and 29% (27 cases). Over amorphous materials of all sorts, they were 1% high and 2% for 50 bond lengths, and 1% high and 13% for 53 coordination numbers. Between like materials the Tauc gap did no better than predicting no change. There were too few cases to judge dielectric constant κ. No formation energy or thermal conductivity was compared.", "properties": {"density": {"bar": "met", "least_change_taken_as_resolved": "10%"}, "Young's modulus": {"bar": "missed, with an error in a change of 20%, against a bar of 13% and 44% for predicting no change", "least_change_taken_as_resolved": "22%"}, "refractive index": {"bar": "missed, with an error in a change of 11%, against a bar of 3.5% and 22% for predicting no change", "least_change_taken_as_resolved": "13%"}, "mean bond length": {"bar": "missed, with an error in a change of 2.7% among films, against a bar of 2% and 22% for predicting no change", "least_change_taken_as_resolved": "4%"}, "mean coordination number": {"bar": "missed, with an error in a change of 13% (15% among films), against a bar of 10% and 69% for predicting no change", "least_change_taken_as_resolved": "17%"}}, "failed": {"Tauc gap, between like materials": "an error in a change of 29%, against a bar of 9% and 24% for predicting no change"}}, "remarks": ["Tauc's line is fitted to the cells' mean r²SCAN spectrum of independent electrons, raised by that much, where α is 100,000 to 400,000 cm⁻¹."], "density_g_per_cm3": {"mean": 3.818, "standard_error": 0.02, "cells": 6}, "youngs_modulus_gpa": {"mean": 32.363, "standard_error": 1.681, "cells": 6}, "refractive_index": {"mean": 2.571, "standard_error": 0.011, "cells": 4}, "static_dielectric_constant": {"mean": 15.141, "standard_error": 0.584, "cells": 4}, "tauc_gap_ev": {"mean": 1.715, "standard_error": 0.055, "cells": 4}, "mean_coordination": {"mean": 3.147, "standard_error": 0.037, "cells": 6}, "mean_bond_length_angstrom": {"mean": 2.43, "standard_error": 0.005, "cells": 6}, "formation_energy_ev_per_atom": {"mean": -0.4, "standard_error": 0.004, "cells": 6}, "reuss_lower_bound_on_youngs_modulus_gpa": 29.386, "neighbours": {"Ge": {"Ge": {"number": 0.13, "median_distance_angstrom": 2.556}, "S": {"number": 3.384, "median_distance_angstrom": 2.27}}, "In": {"S": {"number": 4.315, "median_distance_angstrom": 2.585}}, "S": {"Ge": {"number": 1.319, "median_distance_angstrom": 2.27}, "In": {"number": 1.316, "median_distance_angstrom": 2.585}}}, "spectrum": {"note": "Near and below the gap it includes the defect states that so fast a quench leaves.", "photon_energy_ev": [0.7, 1.2, 1.7, 2.2, 2.7, 3.2, 3.7, 4.2, 4.7], "epsilon_2": [0.0, 0.18, 0.581, 1.501, 2.282, 3.781, 5.02, 6.415, 7.677]}, "notes_on_the_results": {"remarks": ["HSE06's highest filled and lowest empty levels at Γ, which may be a defect's, lie 1.07, 1.31, 1.29, 1.93 eV apart in the cells. It puts the six levels on each side of the gap 0.49 eV further apart, on average, than r²SCAN does.", "The cells' own indices are 2.585, 2.589, 2.540, 2.571, and those cells' mean density is 3.828 g/cm³."]}, "run_times": ["melt and quench on a learned NEP in LAMMPS, and an anneal on PET-MAD-S 1.6, 6 runs (100 atoms): 1,319 to 1,863 s each on 4 vCPUs (AMD EPYC).", "r²SCAN+rVV10 relaxation in VASP, 6 runs (100 atoms): 439 to 2,518 s each on 16 vCPUs (AMD EPYC, Intel Xeon).", "r²SCAN response to a field in VASP, 4 runs (100 atoms): 1,555 to 2,574 s each on 16 vCPUs (AMD EPYC).", "r²SCAN+rVV10 force constants in VASP, 4 runs (100 atoms): 553 to 654 s each on 16 vCPUs (AMD EPYC).", "r²SCAN+rVV10 elastic constants in VASP, 6 runs (100 atoms): 804 to 1,106 s each on 16 vCPUs (AMD EPYC, Intel Xeon).", "HSE06 levels in VASP, 4 runs (100 atoms): 120 to 153 s each on 16 vCPUs (AMD EPYC).", "r²SCAN optical spectrum in VASP, 4 runs (100 atoms): 430 to 544 s each on 16 vCPUs (AMD EPYC)."]}